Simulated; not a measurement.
{"formula": "AgCd2AlS4", "space_group": "I-42m", "property": "Seebeck coefficient against doping and temperature", "of": {"carriers": "holes"}, "method": {"name": "Boltzmann equation at a constant relaxation time, on r²SCAN's bands with spin–orbit coupling", "program": "The DFT code and BoltzTraP2 26.3.1"}, "notes": ["BoltzTraP2 interpolated the bands from 169 k-points that symmetry leaves distinct, and misses further points near the edges by about 1 meV.", "Each mass is that of one parabolic band with as many holes and the same conductivity or Seebeck coefficient.", "The values without an axis are for grains of all orientations side by side.", "While one sign of carrier conducts, the coefficient depends on how the relaxation time changes with energy, and not on its length. The second set of values has scattering in proportion to the density of states, which in doped crystals missed measurements by more, nearly always falling short, and sometimes had the wrong sign.", "Doping only moves the Fermi level in the static crystal's bands, which is crude at 10²¹ per cm³. Phonon drag and polarons are left out, and whether the crystal can be so doped or so heated isn't calculated.", "The remaining notes are on the crystal's structure and ground state.", "r²SCAN puts Cu's and Ag's filled d levels too high, so such a compound's gap is typically 0.6 to 1.1 eV too narrow, and can close."], "caution": "Some of these results are doubtful; see the notes after them.", "structure": {"cell": {"a": 5.818, "c": 10.997}, "sites": [["Ag", "2a", 0, 0, 0], ["Cd", "4d", 0, 0.5, 0.25], ["Al", "2b", 0, 0, 0.5], ["S", "8i", 0.2271, 0.2271, 0.3843]], "relaxed_in": "r²SCAN", "starting_structure": "a calculated one, made by putting other elements into a structure from the Materials Project or the Crystallography Open Database and relaxing it with the learned potential PET-OMat"}, "values": {"net_doping_per_cm3": [1e+18, 1e+19, 1e+20, 1e+21], "seebeck_coefficient_microvolt_per_K": {"300 K": [732, 534, 339, 159], "600 K": [797, 599, 401, 202], "900 K": [820, 622, 423, 222]}, "seebeck_coefficient_with_scattering_by_density_of_states_microvolt_per_K": {"300 K": [646, 449, 260, 131], "600 K": [781, 583, 387, 206], "900 K": [821, 628, 431, 236]}, "seebeck_coefficient_by_axis_microvolt_per_K": {"a": {"300 K": [735, 537, 342, 160], "600 K": [797, 599, 400, 202], "900 K": [819, 621, 422, 222]}, "c": {"300 K": [716, 519, 325, 155], "600 K": [798, 600, 402, 207], "900 K": [823, 625, 427, 227]}}, "conductivity_over_relaxation_time_1e18_per_ohm_m_s": {"300 K": [0.013, 0.13, 1.2, 11], "600 K": [0.011, 0.11, 1.0, 10], "900 K": [0.0094, 0.093, 0.93, 9.0]}, "conductivity_over_relaxation_time_by_axis_1e18_per_ohm_m_s": {"a": {"300 K": [0.016, 0.16, 1.6, 15], "600 K": [0.014, 0.14, 1.3, 13], "900 K": [0.012, 0.12, 1.2, 12]}, "c": {"300 K": [0.0057, 0.056, 0.55, 4.6], "600 K": [0.0045, 0.044, 0.44, 4.2], "900 K": [0.004, 0.04, 0.4, 3.9]}}, "fermi_level_below_the_valence_band_top_eV": {"300 K": [-0.15, -0.09, -0.03, 0.04], "600 K": [-0.36, -0.24, -0.12, 0.01], "900 K": [-0.59, -0.41, -0.23, -0.04]}, "conductivity_mass_in_electron_masses": {"300 K": [2.2, 2.2, 2.3, 2.5], "600 K": [2.7, 2.7, 2.7, 2.8], "900 K": [3.0, 3.0, 3.0, 3.1]}, "seebeck_mass_in_electron_masses": {"300 K": [6.4, 6.4, 6.5, 6.6], "600 K": [5.3, 5.3, 5.2, 4.9], "900 K": [4.2, 4.2, 4.2, 3.9]}, "highest_power_factor_over_relaxation_time_1e10_W_per_m_K2_s": {"300 K": 29, "600 K": 41, "900 K": 44}, "doping_at_that_power_factor_per_cm3": {"300 K": 1e+21, "600 K": 1e+21, "900 K": 1e+21}, "seebeck_coefficient_at_that_power_factor_microvolt_per_K": {"300 K": 162, "600 K": 202, "900 K": 222}, "gap_of_these_bands_eV": 1.79}, "ground_state": {"method": "r²SCAN", "program": "dft", "energy_above_hull_meV_per_atom": 0, "magnetic_order": "none"}, "notes_on_the_results": {"notes": ["The bands have a gap of 1.79 eV, against a gap of 1.80 eV without spin–orbit coupling.", "Within 0.3 eV of their top, the valence bands have maxima at a point near k = (0.53, 0, 0) (4 valleys) and at Γ (one valley, shared by 2 bands, 0.28 eV lower). Here k is in the reciprocal axes of the conventional cell. Valleys with a barrier of under 15 meV between them count as one.", "The highest power factor is sought among the dopings of 10¹⁷ to 10²¹ per cm³ that give the coefficient the carriers' own sign, and leave the Fermi level within 0.5 eV of the gap. At 600 and 900 K it is still rising at one of those limits."], "on_the_method": {"known_error": "In our only tests with gaps over 1 eV in r²SCAN, on three oxides and TiCoSb, whose gaps reach 2.2 eV, it fell short of all 14 measured coefficients, typically by a third."}}, "run_times": {"this_property": ["r²SCAN+SOC single point with band energies, 3 runs (8 atoms, 75 k-points): from 14 s (bands at 37 k-points) to 41 s (bands at 138 k-points) on 16 vCPUs (AMD EPYC), summing to 71 s.", "r²SCAN+SOC single point with band energies (8 atoms, 75 k-points, bands at 3 k-points): 16 s on 4 vCPUs (AMD EPYC).", "BoltzTraP2, band interpolation and Boltzmann transport (8 atoms, 10 bands, 169 irreducible k-points): 9 s on 4 vCPUs (AMD EPYC).", "BoltzTraP2, band interpolation and search for valleys (8 atoms, 10 bands, 169 irreducible k-points): 8 s on 4 vCPUs (AMD EPYC).", "Together these used 21 vCPU-minutes."]}}